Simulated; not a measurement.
{"formula": "K5WO6", "space_group": "C2/m", "property": "relaxed structure and formation energy", "method": {"name": "r²SCAN", "program": "dft", "known_error": "On oxides and halides in our tests, it missed measured formation enthalpies by 0.07 eV per atom and volumes by 1% on average. Its competing phases and elements may have used any of our builds. Put on one zero, their energies agreed within 0.13 meV per atom in nine of ten, but about one magnetic run in fifty ended in another state."}, "notes": ["A learned potential took the relaxation's first steps, and DFT finished it. No distortion of lower symmetry was looked for, except any that an order of spins or orbitals brings, so the crystal may be unstable against one.", "The values with spin–orbit coupling rest on a further run, with no atom moved and the spins started along c. All the others leave it out.", "The hull is built from a list of measured and predicted phases of these elements, in the same method. Most of those were relaxed by a learned potential and then loosely by DFT, which in a few left the potential's cell as it was.", "In our tests the cohesive energies of 22 transition metals missed by 0.4 eV per atom on average, and a compound carries its elements' errors in proportion.", "The states at the Fermi level are averaged over about 0.1 eV.", "A label such as K1 counts that element's sites, in the structure's order.", "The formation energy is relative to bcc K, bcc W and O₂ molecules.", "Our list of phases has no other structure of this formula, so none was compared.", "Without a U, r²SCAN can turn an insulating oxide or halide with moments into a metal.", "r²SCAN can give a metal moments that are too large, or that the real one lacks, and can choose the wrong order."], "caution": "Some of these results are doubtful; see the notes after them.", "structure": {"cell": {"a": 6.393, "b": 10.952, "c": 6.218, "beta": 110.75}, "sites": [["K", "2a", 0, 0, 0], ["K", "4g", 0, 0.3292, 0], ["K", "4h", 0, 0.167, 0.5], ["W", "2d", 0, 0.5, 0.5], ["O", "4i", 0.3176, 0, 0.691], ["O", "8j", 0.189, 0.3751, 0.6946]], "relaxed_in": "r²SCAN", "before_relaxation": {"source": "a calculated one from the Alexandria database", "space_group": "C2/m", "cell": {"a": 6.514, "b": 11.158, "c": 6.36, "beta": 110.89}, "sites": [["K", "2a", 0, 0, 0], ["K", "4g", 0, 0.3346, 0], ["K", "4h", 0, 0.1667, 0.5], ["W", "2d", 0, 0.5, 0.5], ["O", "4i", 0.3162, 0, 0.6875], ["O", "8j", 0.1888, 0.375, 0.6958]]}}, "values": {"formation_energy_eV_per_atom": -1.877, "energy_above_hull_meV_per_atom": 92, "cohesive_energy_eV_per_atom": 4.32, "band_gap_eV": 0.0, "states_at_fermi_level_per_eV_per_atom": 0.66, "unenhanced_sommerfeld_coefficient_mJ_per_K2_per_mol_of_atoms": 1.56, "density_g_per_cm3": 3.88, "volume_Å3_per_atom": 16.96, "magnetic_order": "ferromagnetic", "kind_of_order_is_decided_in_this_method": false, "net_moment_μB_per_formula_unit": 1.0, "formation_energy_with_spin_orbit_eV_per_atom": -1.872, "band_gap_with_spin_orbit_eV": 0.0, "states_at_fermi_level_with_spin_orbit_per_eV_per_atom": 0.66, "dimensions_of_bonding": 3, "is_polar": false, "nearest_neighbours_Å": {"W–O": 1.94, "K–O": 2.6}, "neighbours": {"K1": "6 O (4 at 2.60 and 2 at 3.25 Å)", "K2": "6 O (2 at 2.63, 2 at 2.64 and 2 at 3.15 Å)", "K3": "6 O (2 at 2.66, 2 at 2.68 and 2 at 2.71 Å)", "W": "6 O at 1.94 Å [WO₆ octahedron]", "O1": "1 W at 1.94 Å and 5 K (2 at 2.64, 2 at 2.68 and 1 at 3.25 Å)", "O2": "1 W at 1.94 Å and 5 K (4 at 2.60 to 2.71 and 1 at 3.15 Å)"}, "shortest_distances_of_other_pairs_Å": {"K–K": 3.58, "K–W": 3.58}, "lowest_mixture_of_other_formulas": [{"formula": "K4WO5", "space_group": "P-1", "share_of_atoms": 0.833, "formation_energy_eV_per_atom": -2.127, "structure_is_from": "the Materials Project"}, {"formula": "K2O2", "space_group": "Cmce", "share_of_atoms": 0.167, "formation_energy_eV_per_atom": -1.18, "structure_is_from": "the Materials Project"}], "energy_above_that_mixture_meV_per_atom": 92}, "notes_on_the_results": {"notes": ["The magnetic order is undecided, since the lowest states are too close to rank with confidence.", "Its Fermi level lies about 0.2 eV below a gap of about 3.7 eV, with 1 hole between them for every 12 atoms."]}, "run_times": {"relaxation_and_ground_state": ["The learned potential PET-MAD, first guess at the structure, which DFT may not use (12 atoms): 15 s on 4 vCPUs (AMD EPYC).", "r²SCAN single point, 2 runs (12 atoms): 19 s (135 k-points, light settings) and 23 s (60 k-points, spin-polarised) on 4 vCPUs (Intel Xeon).", "r²SCAN single point, 20 runs (spin-polarised): from 6 s (12 atoms, 160 k-points, light settings) to 77 s (24 atoms, 256 k-points) on 16 vCPUs, summing to 10 min.", "r²SCAN relaxation (12 atoms, 192 k-points, spin-polarised, 5 steps): 24 s on 16 vCPUs (Intel Xeon).", "r²SCAN single point with band energies, 2 runs (12 atoms, 8×8×8 k-mesh, spin-polarised): 54 s (bands at 32 k-points) and 90 s (bands at 306 k-points) on 16 vCPUs (Intel Xeon).", "r²SCAN single point with density of states (12 atoms, 5×5×5 k-mesh, 10×10×10 k-mesh for the density of states, spin-polarised): 40 s on 16 vCPUs (Intel Xeon).", "r²SCAN+SOC single point with density of states (12 atoms, 5×5×5 k-mesh, 10×10×10 k-mesh for the density of states): 1.9 min on 16 vCPUs (Intel Xeon).", "Together these used 4.2 vCPU-hours."]}}